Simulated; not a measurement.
{"material": "amorphous SiO₂/largely crystalline HfO₂ with an oxide layer of 75% Al and 25% La", "family": "dipole layers between amorphous silica and largely crystalline hafnia", "design": {"dopant": "Al", "codopant": "La", "share": 25}, "added_cations_1e14_per_cm2": {"Al": 5.44, "La": 1.81}, "method": "Learned potentials made this structure. NEP89 quenched the two films, and PET-MAD relaxed them, and then, with every mass set to 25 u, melted the middle of the stack at 5000 K, held it at 3200 K for 4.5 ps, cooled it to 1400 K in 9 ps and then to 100 K, and relaxed it. r²SCAN at 500 eV (PAW, Γ point, dipole correction) then relaxed it for up to 12 steps, towards 0.12 eV/Å. Atoms tagged 0 stayed where the potentials put them, and those tagged 2 moved as one body. The undoped stacks' and crystalline oxides' values were calculated beforehand in the DFT code, with the same PAW files. A threshold shift is the vacuum step of a blank, which is the same stack with a layer of HfO₂, less this stack's.", "check_against_measurements": "This method missed its check: for six elements, differences between mean shifts were 0.32 V off, where 0.25 was allowed and predicting no change gives 0.44. That supports a large change's direction, and not its size. The other quantities are unchecked. Measured with Al alone, in other stacks: +40 mV for each 10¹⁴/cm² (Suarez-Segovia et al., IEEE Electron Device Letters), and +0.12 V for 0.56 nm of its oxide (Zheng et al., IEEE Transactions on Electron Devices, 2022).", "limits": "There is no silicon channel, gate metal or fixed charge, and the layer was put at the interface by hand. The potentials have no explicit long-range electrostatics. PET-MAD's energies favour large dipoles more than r²SCAN's do, so it probably exaggerates differences between layers. The slab's free faces can set its gap. The melt's height is fixed by an assumed volume for each oxide, which the added thickness mostly repeats.", "note": "This is one small glass. Its step scatters from glass to glass by 0.6 to 1.2 V, depending on the layer, so only the mean of many is a prediction. A state's shares are as the DFT code divides it among the atoms, and another division would give other shares.", "zero_of_the_shifts": "The blank only adds HfO₂ to HfO₂, which should shift nothing, yet its vacuum step lies 0.26 ± 0.05 V from that of the stack with no layer, for an unknown cause. So the zero of these shifts is unsure by about that much, and those from the blank were mostly more negative than the measured ones. This layer's mean shift is negative from the blank and positive from the stack with no layer, so the calculation doesn't show which way it moves a threshold.", "threshold_shift_of_all_cells_V": {"mean": -0.22, "standard_error": 0.081, "cells": 126, "mean_from_the_stack_with_no_layer": 0.052}, "r2SCAN": {"vacuum_step_hafnia_less_silica_eV": -1.503, "slab_gap_eV": 3.252, "highest_filled_state_shares": {"Si": 0.05, "O": 0.95, "Hf": 0.0, "Al": 0.0, "La": 0.0}, "lowest_empty_state_shares": {"Si": 0.0, "O": 0.37, "Hf": 0.63, "Al": 0.0, "La": 0.0}, "threshold_shift_V": 0.343, "largest_force_left_eV_per_angstrom": 0.091, "dopants": {"Al": {"effective_coordination_number": 4.2, "oxygen_bond_angstrom": 1.772, "share_of_its_oxygens_on_Si": 0.59, "share_of_its_oxygens_on_Hf": 0.41}, "La": {"effective_coordination_number": 5.81, "oxygen_bond_angstrom": 2.44, "share_of_its_oxygens_on_Si": 0.46, "share_of_its_oxygens_on_Hf": 0.62}}, "Si_O_Si_bridges": 41, "oxygens_on_one_Si": 15, "O_O_bonds": 0}, "structure_from_the_learned_potentials": {"cell_angstrom": [10.5, 10.5, 29.0], "elements": "Si Si O O Si O Si O Si Si O O O O O O Si O O Si O O Si O O O O O Si O O O O Si O O Si Si O O Si O Si Si O O Si Si O O O O O O Si O O O O O O O Si O O Si O Si Si O O Si O O O O O O Hf O Hf O O O Hf O O O O O O O Hf O O Hf O O O Hf O Hf Hf Hf Hf O Hf O Hf Hf O Hf O O O O O Hf O O Hf Hf O O Hf Hf O O O O O O O O O Hf Hf O O O Hf O Hf Hf O O Al Al O Al Al O Al O O La O O O O O Al La O", "tags": "01010000111000011101111001001111111001100001110001010110001110011110111022211112211121111122122211112122122121122121211221212111121112221121111211111111111111111111", "positions_angstrom": [[4.026, 0.804, 6.246], [0.232, 4.919, 15.731], [7.85, 9.579, 5.4], [7.92, 6.371, 10.169], [6.425, 9.243, 6.157], [7.815, 1.216, 8.613], [9.622, 6.257, 6.075], [5.628, 2.714, 8.893], [5.586, 9.255, 11.958], [4.245, 3.439, 13.136], [2.556, 8.872, 11.576], [0.784, 2.546, 5.555], [5.471, 4.987, 5.606], [0.204, 5.222, 5.374], [9.85, 6.064, 7.693], [3.877, 7.059, 10.319], [7.168, 2.531, 9.322], [1.534, 0.792, 10.139], [6.724, 6.075, 7.667], [7.089, 5.398, 9.109], [1.564, 6.25, 9.321], [2.828, 2.279, 8.804], [1.764, 5.093, 10.499], [9.876, 7.841, 5.728], [8.093, 5.905, 5.565], [6.574, 0.035, 12.115], [2.8, 4.302, 5.494], [1.184, 4.244, 7.567], [7.61, 6.789, 11.716], [7.306, 2.294, 10.923], [2.464, 9.299, 9.155], [1.78, 5.574, 12.007], [10.395, 1.382, 14.328], [4.025, 3.305, 8.914], [5.811, 5.079, 10.006], [3.598, 0.368, 7.779], [8.024, 10.09, 8.523], [3.47, 8.588, 10.183], [6.295, 7.76, 11.909], [4.524, 2.376, 6.09], [1.084, 0.961, 5.858], [5.212, 10.276, 5.773], [9.383, 9.387, 5.969], [9.158, 9.267, 11.355], [9.756, 5.646, 14.688], [5.38, 2.362, 12.723], [1.238, 4.073, 5.955], [2.177, 0.593, 8.568], [4.113, 4.438, 7.746], [4.332, 3.795, 14.748], [6.049, 7.687, 5.759], [4.814, 9.466, 10.544], [2.629, 0.649, 5.377], [8.218, 9.554, 10.069], [8.913, 0.721, 13.93], [6.734, 9.429, 7.759], [9.28, 9.691, 7.574], [1.032, 0.646, 7.446], [0.377, 4.346, 9.989], [3.288, 4.338, 10.206], [0.161, 9.214, 10.87], [10.432, 10.447, 5.276], [4.257, 4.004, 6.189], [9.222, 10.253, 12.658], [7.593, 5.638, 12.846], [1.477, 10.081, 11.177], [8.396, 10.268, 15.138], [0.467, 5.274, 8.587], [6.744, 1.647, 12.279], [8.813, 7.851, 12.112], [2.801, 2.761, 12.857], [6.55, 6.152, 6.072], [5.431, 9.928, 22.912], [7.897, 8.509, 21.569], [2.881, 10.052, 23.025], [5.896, 5.736, 17.334], [3.344, 4.965, 16.962], [0.134, 1.279, 21.004], [2.463, 9.966, 17.363], [10.404, 10.08, 23.068], [9.733, 1.505, 22.715], [3.947, 6.632, 19.089], [0.122, 8.394, 21.0], [0.646, 5.605, 17.136], [9.5, 4.843, 22.582], [2.515, 10.132, 15.338], [7.384, 3.917, 15.394], [1.192, 8.344, 17.283], [6.48, 3.385, 18.68], [0.12, 4.975, 20.957], [2.992, 6.709, 22.953], [7.921, 4.657, 21.398], [5.365, 1.573, 18.905], [0.496, 3.168, 22.862], [8.366, 6.535, 23.043], [6.652, 10.113, 21.342], [6.601, 1.341, 17.219], [1.194, 1.089, 17.335], [5.36, 5.031, 20.907], [2.466, 6.679, 17.716], [5.46, 1.453, 21.106], [5.104, 8.418, 18.734], [4.136, 8.391, 22.463], [1.826, 3.164, 21.336], [7.852, 10.225, 17.46], [2.649, 8.418, 21.049], [1.537, 10.115, 21.419], [5.185, 8.685, 20.768], [4.188, 1.205, 22.716], [10.476, 1.457, 18.928], [1.25, 6.659, 19.311], [9.558, 8.184, 22.62], [0.306, 6.595, 22.924], [4.148, 10.416, 18.416], [2.726, 4.956, 21.108], [8.583, 5.012, 17.57], [5.713, 1.895, 23.724], [4.934, 4.768, 18.884], [6.518, 8.61, 17.31], [8.583, 3.115, 23.424], [6.862, 6.483, 21.525], [10.17, 4.84, 18.936], [7.972, 1.025, 21.994], [1.114, 3.201, 19.356], [4.255, 5.092, 22.617], [7.665, 6.794, 17.729], [3.325, 7.039, 14.183], [6.641, 10.308, 19.302], [7.514, 6.741, 15.381], [3.412, 3.169, 22.786], [3.718, 8.19, 17.135], [9.217, 6.752, 19.201], [1.637, 4.951, 14.844], [5.484, 6.921, 22.9], [2.666, 1.3, 21.194], [1.619, 6.619, 21.355], [7.892, 3.097, 17.181], [1.348, 10.032, 19.313], [5.944, 4.448, 23.404], [3.996, 3.003, 18.934], [2.752, 8.985, 13.766], [6.614, 7.005, 19.491], [10.36, 8.418, 18.846], [6.773, 2.962, 22.484], [0.984, 7.794, 13.811], [9.259, 10.19, 18.963], [1.734, 1.667, 13.71], [4.472, 5.566, 10.906], [1.641, 0.19, 12.739], [0.284, 1.856, 16.035], [8.041, 5.242, 14.51], [10.172, 3.489, 16.142], [1.848, 6.259, 13.582], [9.162, 3.017, 18.952], [4.651, 9.271, 13.266], [5.203, 6.119, 15.202], [1.942, 2.386, 15.336], [9.033, 8.369, 17.157], [7.883, 1.85, 13.435], [7.872, 3.954, 8.902], [4.547, 4.921, 12.534], [2.868, 3.839, 15.675], [9.412, 8.144, 14.779], [9.228, 1.386, 17.001]]}, "structure_after_r2SCAN": {"cell_angstrom": [10.5, 10.5, 29.0], "elements": "Si Si O O Si O Si O Si Si O O O O O O Si O O Si O O Si O O O O O Si O O O O Si O O Si Si O O Si O Si Si O O Si Si O O O O O O Si O O O O O O O Si O O Si O Si Si O O Si O O O O O O Hf O Hf O O O Hf O O O O O O O Hf O O Hf O O O Hf O Hf Hf Hf Hf O Hf O Hf Hf O Hf O O O O O Hf O O Hf Hf O O Hf Hf O O O O O O O O O Hf Hf O O O Hf O Hf Hf O O Al Al O Al Al O Al O O La O O O O O Al La O", "tags": "01010000111000011101111001001111111001100001110001010110001110011110111022211112211121111122122211112122122121122121211221212111121112221121111211111111111111111111", "positions_angstrom": [[4.026, 0.804, 6.246], [0.163, 5.261, 15.391], [7.85, 9.579, 5.4], [7.926, 6.464, 10.077], [6.425, 9.243, 6.157], [7.815, 1.216, 8.613], [9.622, 6.257, 6.075], [5.628, 2.714, 8.893], [5.611, 9.452, 11.849], [4.217, 3.453, 13.144], [2.598, 8.932, 11.555], [0.784, 2.546, 5.555], [5.471, 4.987, 5.606], [0.204, 5.222, 5.374], [9.85, 6.064, 7.693], [3.932, 7.114, 10.296], [7.187, 2.569, 9.263], [1.492, 0.817, 10.092], [6.724, 6.075, 7.667], [7.105, 5.418, 9.091], [1.6, 6.256, 9.247], [2.84, 2.281, 8.807], [1.791, 5.133, 10.449], [9.876, 7.841, 5.728], [8.093, 5.905, 5.565], [6.611, 0.216, 11.969], [2.8, 4.302, 5.494], [1.184, 4.244, 7.567], [7.571, 6.932, 11.595], [7.352, 2.473, 10.864], [2.451, 9.322, 9.15], [1.835, 5.709, 11.914], [10.375, 1.463, 14.227], [4.033, 3.3, 8.903], [5.852, 5.103, 10.025], [3.598, 0.368, 7.779], [8.024, 10.09, 8.523], [3.498, 8.636, 10.151], [6.317, 7.966, 11.812], [4.524, 2.376, 6.09], [1.084, 0.961, 5.858], [5.212, 10.276, 5.773], [9.383, 9.387, 5.969], [9.189, 9.289, 11.317], [9.753, 5.927, 14.253], [5.427, 2.477, 12.721], [1.238, 4.073, 5.955], [2.177, 0.593, 8.568], [4.113, 4.438, 7.746], [4.263, 3.892, 14.744], [6.049, 7.687, 5.759], [4.802, 9.585, 10.452], [2.629, 0.649, 5.377], [8.226, 9.559, 10.055], [8.906, 0.863, 13.796], [6.734, 9.429, 7.759], [9.28, 9.691, 7.574], [1.032, 0.646, 7.446], [0.382, 4.388, 10.001], [3.298, 4.36, 10.18], [0.187, 9.2, 10.837], [10.432, 10.447, 5.276], [4.257, 4.004, 6.189], [9.211, 10.299, 12.602], [7.38, 5.772, 12.688], [1.472, 10.114, 11.133], [8.268, 10.48, 14.991], [0.467, 5.274, 8.587], [6.776, 1.817, 12.195], [8.832, 7.88, 12.062], [2.854, 2.658, 12.883], [6.55, 6.152, 6.072], [5.177, 10.369, 22.572], [7.642, 8.95, 21.229], [2.627, 10.493, 22.685], [5.687, 6.102, 16.981], [3.126, 5.329, 16.817], [-0.11, 1.725, 20.675], [2.211, 10.421, 17.109], [10.15, 10.521, 22.728], [9.478, 1.946, 22.375], [3.726, 7.104, 18.716], [-0.128, 8.815, 20.671], [0.408, 6.08, 16.761], [9.245, 5.284, 22.242], [2.453, 10.723, 15.023], [7.195, 4.28, 15.103], [0.906, 8.81, 16.885], [6.21, 3.804, 18.388], [-0.116, 5.412, 20.621], [2.738, 7.15, 22.612], [7.666, 5.098, 21.058], [5.118, 2.003, 18.586], [0.242, 3.609, 22.521], [8.111, 6.976, 22.703], [6.398, 10.554, 21.002], [6.352, 1.749, 16.909], [0.877, 1.443, 17.086], [5.095, 5.471, 20.564], [2.258, 7.126, 17.351], [5.206, 1.894, 20.766], [4.872, 8.88, 18.389], [3.882, 8.833, 22.123], [1.571, 3.605, 20.996], [7.607, 10.617, 17.13], [2.394, 8.86, 20.709], [1.283, 10.556, 21.078], [4.936, 9.121, 20.435], [3.933, 1.646, 22.376], [10.165, 1.889, 18.631], [1.037, 7.12, 18.944], [9.304, 8.625, 22.28], [0.051, 7.036, 22.584], [3.885, 10.866, 18.126], [2.472, 5.398, 20.768], [8.356, 5.402, 17.277], [5.459, 2.337, 23.383], [4.657, 5.194, 18.525], [6.271, 9.01, 16.966], [8.329, 3.556, 23.084], [6.608, 6.925, 21.185], [9.941, 5.263, 18.6], [7.717, 1.466, 21.654], [0.852, 3.642, 19.002], [4.001, 5.534, 22.277], [7.434, 7.179, 17.432], [3.399, 7.257, 13.971], [6.369, 10.71, 18.965], [7.546, 7.035, 15.137], [3.158, 3.61, 22.446], [3.429, 8.699, 16.8], [8.988, 7.139, 18.923], [1.633, 5.248, 14.657], [5.23, 7.362, 22.559], [2.412, 1.742, 20.854], [1.365, 7.06, 21.014], [7.624, 3.495, 16.913], [1.122, 10.407, 18.999], [5.69, 4.889, 23.063], [3.732, 3.402, 18.595], [2.815, 9.227, 13.678], [6.36, 7.435, 19.155], [10.124, 8.825, 18.536], [6.519, 3.403, 22.144], [1.066, 8.036, 13.772], [9.012, 10.616, 18.659], [1.837, 1.584, 13.861], [4.476, 5.587, 10.865], [1.598, 0.243, 12.658], [0.056, 2.275, 15.791], [8.054, 5.521, 14.278], [9.974, 3.905, 15.841], [1.897, 6.52, 13.409], [8.883, 3.442, 18.677], [4.696, 9.527, 13.172], [5.286, 6.189, 14.728], [1.757, 2.757, 15.257], [8.78, 8.75, 16.956], [7.944, 2.034, 13.306], [7.883, 3.986, 8.817], [4.484, 4.942, 12.507], [2.763, 4.121, 15.586], [9.474, 8.406, 14.718], [8.953, 1.839, 16.7]]}, "run_times": ["melt and quench of 2 cells with the learned potential PET-MAD, 64 runs (164 atoms): 3,128 to 5,920 s each on 4 vCPUs (AMD EPYC).", "r²SCAN relaxation, 128 runs (164 atoms): 128 to 1,549 s each on 16 vCPUs (AMD EPYC, Intel Xeon).", "HSE06 single point, 4 runs (164 atoms): 584 to 747 s each on 16 vCPUs (Intel Xeon)."]}